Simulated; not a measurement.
{"formula": "SrCo2Si2", "space_group": "I4/mmm", "property": "surface energy and work function", "of": {"face": "(1 0 3)", "termination": "Co, with Si at 0.52 Å beneath it as cut"}, "method": {"name": "r²SCAN on a slab", "program": "dft", "known_error": "In our r²SCAN tests, work functions were 0.2 eV too low on average and up to 0.7 (37 faces of 16 crystals), and five elements' mean surface energies within 21% of measurement; compounds' are untested."}, "notes": ["Those differ slightly, which adds to the error of any difference between the runs, and can by itself fail a check.", "The slab has no spin, so any moment that Co would take up at the face is left out.", "The surface stress is rough: in our test on one face of a metal, it went from 0.8 to 1.9 N/m with the mesh and the thickness.", "The cut breaks 19.3 Sr–Co (3.34 Å), 12.8 Sr–Si (3.20 Å), 6.4 Co–Co (2.76 Å) and 6.4 Co–Si (2.24 Å) bonds per nm², for the two new faces together.", "The slab is bare and stoichiometric. A learned potential (PET-OMat) chose its cut and starting positions, from which r²SCAN relaxed it. A reconstruction may have been missed, and no other thickness was tried."], "structure": {"cell": {"a": 3.906, "c": 10.832}, "sites": [["Sr", "2a", 0, 0, 0], ["Co", "4d", 0, 0.5, 0.25], ["Si", "4e", 0, 0, 0.3516]], "relaxed_in": "r²SCAN", "starting_structure": "a calculated one from the Materials Project", "slab": {"atoms": 30, "thickness_A": 15.9, "surface_cell": {"a": 3.91, "b": 8.21, "gamma": 103.8}}}, "values": {"surface_energy_J_per_m2": 1.36, "work_function_eV": 3.49, "tensile_surface_stress_averaged_over_directions_N_per_m": 0.0, "outer_atoms_move_out_from_slab_middle_A": {"Co": -0.39}}, "ground_state": {"method": "r²SCAN", "program": "dft", "energy_above_hull_meV_per_atom": 0, "magnetic_order": "none"}, "run_times": {"this_property": ["The learned potential PET-OMat, first guess at the structure, which DFT may not use (5 atoms): 8 s on 4 vCPUs (AMD EPYC).", "The learned potential PET-OMat, screening and relaxations of candidate slabs, 3 runs (at most 112 atoms): from 44 s (1 face) to 3.0 min (12 faces) on 16 vCPUs (AMD EPYC), summing to 4.5 min.", "r²SCAN relaxation in a fixed cell, 4 runs (cell with vacuum): from 15 s (15 atoms, 100 k-points, 4 steps) to 54 s (30 atoms, 49 k-points, 5 steps) on 16 vCPUs (AMD EPYC), summing to 2.5 min.", "r²SCAN single point, 4 runs: from 30 s (5 atoms, 2,352 k-points) to 59 s (5 atoms, 2,450 k-points) on 4 vCPUs (AMD EPYC), summing to 3.0 min.", "r²SCAN single point, 3 runs: from 22 s (10 atoms, 1,200 k-points) to 2.1 min (30 atoms, 98 k-points, cell with vacuum) on 16 vCPUs (AMD EPYC), summing to 3.0 min.", "r²SCAN single point (30 atoms, 100 k-points, cell with vacuum): 59 s on 16 vCPUs (AMD EPYC).", "Together these used 3.2 vCPU-hours.", "These runs were for 4 cuts of its faces together."]}}